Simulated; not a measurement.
{"material": "amorphous Co₆₆B₂₈W₆", "nominal_atomic_percent": {"B": 28.0, "Co": 66.0, "W": 6.0}, "how_its_cells_were_made": "The learned potential PET-OMat-S 1.0 cooled 4 melts of about 100 atoms (starting temperature 2400 to 2900 K) at 65 to 80 K/ps, with its pressure corrected to DFT's, to 45% of their starting temperature, and then to 300 K in a few ps. VASP, in r²SCAN at one k-point, with collinear spin from a ferromagnetic start, then relaxed each glass's atoms and volume at 0 K. So fast a quench leaves more disorder than a real glass has, and the composition may really crystallise or unmix.", "cell": "Number 1 of 4. One cell's values scatter about the glass's.", "atoms_in_the_cell": {"B": 28, "Co": 66, "W": 6}, "structure": {"method": "A learned potential's quench, relaxed in r²SCAN by VASP.", "cubic_cell_side_angstrom": 9.838, "positions_angstrom": {"B": [[0.69, 0.38, 0.02], [5.74, 2.59, 7.58], [4.16, 1.94, 7.3], [4.28, 9.15, 2.37], [1.9, 7.44, 1.45], [2.97, 8.97, 3.69], [6.19, 2.05, 4.56], [6.1, 5.43, 8.51], [8.8, 3.4, 7.32], [2.33, 4.39, 6.57], [3.58, 7.15, 1.02], [4.49, 3.27, 1.71], [7.78, 1.48, 2.34], [1.1, 2.61, 3.83], [9.32, 6.67, 6.36], [6.97, 9.74, 7.69], [2.31, 8.37, 7.31], [1.12, 3.68, 9.48], [9.45, 9.61, 4.28], [2.53, 4.51, 8.45], [4.63, 9.15, 5.71], [8.69, 7.64, 9.18], [6.11, 4.34, 2.18], [5.8, 4.9, 5.35], [1.19, 1.15, 6.7], [9.17, 7.47, 2.34], [2.86, 4.37, 2.04], [8.39, 8.41, 5.26]], "Co": [[0.83, 0.94, 2.33], [0.8, 6.06, 2.47], [9.44, 4.3, 3.73], [5.4, 0.84, 8.68], [7.91, 5.79, 2.69], [8.02, 3.56, 1.82], [4.38, 4.24, 7.79], [3.05, 0.43, 6.4], [2.34, 2.67, 7.65], [7.0, 3.94, 4.09], [5.57, 7.36, 1.76], [8.72, 9.58, 2.34], [0.51, 2.89, 5.85], [4.36, 8.6, 7.66], [0.15, 2.0, 8.32], [1.36, 6.0, 5.63], [6.83, 4.22, 7.14], [1.06, 8.43, 3.23], [4.44, 3.89, 3.6], [4.49, 5.28, 1.44], [0.69, 8.43, 5.78], [9.17, 1.84, 0.75], [3.7, 5.27, 5.4], [8.11, 6.02, 8.02], [3.08, 7.82, 5.51], [5.71, 0.93, 6.33], [4.59, 6.52, 9.22], [0.6, 7.03, 8.09], [7.75, 2.46, 5.78], [5.1, 3.13, 5.74], [4.67, 8.87, 0.27], [0.81, 9.44, 8.0], [6.91, 1.08, 0.56], [9.1, 0.58, 6.22], [8.55, 9.77, 9.16], [2.51, 9.47, 1.49], [2.84, 6.31, 7.55], [9.05, 1.9, 3.83], [0.6, 4.64, 7.8], [7.56, 1.83, 8.05], [4.36, 1.24, 1.17], [2.74, 2.36, 2.65], [6.53, 8.55, 6.11], [1.47, 0.74, 4.6], [8.87, 4.76, 5.87], [0.82, 3.75, 1.69], [8.52, 8.32, 7.29], [7.24, 0.34, 4.33], [7.33, 7.9, 3.54], [6.22, 9.63, 2.27], [7.35, 6.35, 5.4], [6.87, 5.61, 0.49], [0.31, 8.37, 0.68], [1.78, 1.92, 0.46], [9.43, 6.8, 4.31], [8.46, 3.8, 9.29], [7.7, 7.9, 1.05], [2.86, 2.72, 5.26], [1.95, 4.43, 3.87], [5.03, 8.26, 4.03], [2.46, 7.98, 9.33], [2.15, 5.6, 0.28], [3.35, 3.48, 0.09], [5.61, 5.97, 3.66], [6.04, 2.26, 2.58], [6.53, 7.97, 8.72]], "W": [[9.43, 5.78, 0.42], [5.9, 3.34, 9.71], [5.32, 6.56, 6.7], [4.31, 0.95, 4.02], [3.0, 0.53, 8.87], [3.15, 6.62, 3.17]]}}, "density": {"method": "The volume that VASP's r²SCAN gave after the learned potential's quench.", "known_error": "Against 31 measured amorphous metals it was 3% high on average, and its root-mean-square error in a change was 9%.", "g_per_cm3": 9.23}}